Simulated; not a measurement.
{"film": "amorphous Ga–Zn oxide (Ga:Zn = 1:1)", "defect": "one added H", "method": "Plane-wave PAW DFT in VASP 6.6.1, with the potentials In_d, Ga_d_GW, Zn, O and H, at 450 eV, in a periodic amorphous cell of about 72 metal atoms, made self-consistent at the one k-point (¼, ¼, ¼). Each run begins with a rough one in PBEsol, which in a charged cell gives a BRMIX warning, as it starts from neutral atoms. Every run is a single point at a structure that r²SCAN relaxed in our DFT code, in a cell that a learned potential had quenched. A defect's structure is a minimum from a search about one site. It needn't be the lowest there, nor its charge the stable one. The cell has one defect for about 100 O, and a uniform background cancels any charge. Its O are matched to the perfect film's by the least movement, which also names any vacant site, and a distance from the defect is from the nearest of that site and its H. r²SCAN and LAK are meta-GGAs, and HSE06 is a screened hybrid. A quadrupole coupling, as NMR sees it, is C_Q = eQV_zz/h, where V_zz is the largest principal value in size of the electric field gradient at the nucleus, with the atoms at rest and no spin. η is that tensor's asymmetry, from 0 to 1, and near 1 the sign of C_Q means little. Q is 2.85783 for ²H, −25.58 for ¹⁷O, 772 for ¹¹⁵In, 107 for ⁷¹Ga and 122 for ⁶⁷Zn, in mb (Pyykkö, Mol. Phys. 116, 1328, 2018), the last good to 8%. The cores are frozen, so their polarisation is left out. The atoms described are any H, any hydroxyl's O, the nearest metal to any H on metal and, where electrons are trapped, the nearby metal or pair of metals whose spheres gain most s electrons in r²SCAN. Beside an H, those must also match the metals that hold the electrons in our DFT code. If that leaves no O or no metal, the most changed one is added, which is that within 4 Å whose 1s level the defect moves most, up or down. In, Ga and Zn count as bonded to O within 2.65, 2.35 and 2.5 Å, and to H within 2.45, 2.2 and 2.25, and H to O within 1.3.", "film's_making": "The film is modelled by 8 cubic, periodic and stoichiometric cells of 162 atoms, with no surface and no hydrogen of their own. A learned potential cooled each from a melt, at 10 K/ps from 1,900 to 700 K, at no pressure. r²SCAN relaxed the cells to zero pressure, though a cube keeps a shear stress of about 1 GPa, and aged them: it put a vacancy (neutral, and +2) or a proton at each O, or a hydride beside each metal atom, relaxed, undid that and relaxed again, and kept any form that was over 0.04 eV lower with no O–O or metal–metal bond. A wider search can still find lower ones. A sputtered or ALD film isn't made so, and its structure may differ.", "known_errors": "Against PySCF's r²SCAN with all electrons in 11 small molecules, the gradients at In, Ga and Zn were on average 10 to 12% too small with the usual potentials, and 2 to 4% with semicore ones, which free the next s and p shells. With either they were about 4% too small at O, and 3% too large at H. In four cells of amorphous InGaZnO₄, semicore potentials raised In's by 10%, Ga's by 9% and Zn's by 4%. No value here is corrected for that. In five defects' cells with the usual potentials, a cutoff of 600 eV or four k-points moved an element's in r²SCAN by under 1% on average. No larger cell was tried, and no second code has repeated a film.", "lab_check": "Against seven measured couplings of Zn, Ga and O in crystalline oxides and hydroxides, r²SCAN's median miss was 20%, which misses our bar of 15%, LAK's 20% and HSE06's 18%. r²SCAN's were 20 to 26% too small at three Ga, 43% at the one Zn, and up to 17% too large at three O. With semicore potentials, which we tried afterwards, its median miss was 18%. We found none at In or H, or in a film.", "series": "Quadrupole couplings: added H atoms in amorphous Ga–Zn oxide (Ga:Zn = 1:1)", "cell": {"name": "cell 4, site 72", "atoms_with_no_defect": "Ga36 Zn36 O90", "side_Å": 12.64, "film's_density_g/cm³": 5.17}, "charge": "−1", "hydrogen_is": "H on metal", "atoms_within_4_Å_of_the_defect_or_described_below,_by_their_numbers_in_this_cell,_xyz_in_Å": "H 162: 0.00 0.00 0.00; Zn 39: -0.04 1.49 -0.44; Zn 42: -1.34 -1.30 1.17; Zn 44: 1.71 -1.32 1.10; O 110: 1.05 -1.62 -1.62; O 143: 0.21 -1.05 2.30; O 72: -1.76 0.94 1.63; Zn 37: -0.85 -1.67 -2.06; O 160: -1.98 -1.95 -0.46; O 134: 1.19 1.32 -2.19; Ga 19: -0.25 0.64 2.75; O 80: 2.66 0.39 0.99; O 121: -1.75 2.41 -0.77; O 158: -1.60 0.12 -2.68; O 107: 1.27 2.97 -0.01; Ga 15: 2.15 2.06 1.40; O 142: 1.04 -3.18 0.62; Ga 14: 2.06 -0.45 -2.79; Ga 1: -2.78 1.25 -1.80; O 125: 0.89 2.04 2.75; Ga 11: -0.16 1.10 -3.59; Ga 13: -3.07 2.06 0.94; Ga 33: 1.34 -3.41 -1.17; Ga 8: 2.21 2.83 -1.67", "about_this_form": ["This form came from a search for H on metal, which usually isn't the lowest at this charge: in r²SCAN a hydroxyl beside a metal–metal bond is often lower.", "The film doesn't go back once this defect is undone, so its changes include a lasting rearrangement."], "nuclei": [{"nucleus": "²H of atom 162", "is": "an H on metal", "neighbours_(and_how_many_O_each_metal_has)": "Zn at 1.55 Å (3 O), Zn at 2.20 Å (4 O); nearest O at 2.52 and 2.54 Å", "C_Q_MHz": {"r²SCAN": 0.072, "LAK": 0.075, "HSE06": 0.074}, "η": {"r²SCAN": 0.03, "LAK": 0.03, "HSE06": 0.04}}, {"nucleus": "¹⁷O of atom 121", "is": "the most changed O within 4 Å", "neighbours_(and_how_many_O_each_metal_has)": "Ga at 1.87 Å (4 O), Ga at 1.93 Å (4 O), Zn at 1.97 Å (3 O), Ga at 2.19 Å (5 O)", "from_the_defect_Å": 3.08, "in_the_perfect_film": "Ga at 1.81 Å (4 O), Zn at 1.92 Å (4 O), Ga at 1.95 Å (5 O)", "moved_from_there_Å": 0.36, "in_the_perfect_film_in_r²SCAN": {"C_Q_MHz": -4.47, "η": 0.92}, "C_Q_MHz": {"r²SCAN": 2.73, "LAK": 2.58, "HSE06": 2.82}, "η": {"r²SCAN": 0.67, "LAK": 0.68, "HSE06": 0.68}}, {"nucleus": "⁶⁷Zn of atom 39", "is": "the nearest metal to an H on metal", "neighbours": "O at 1.97, 2.03 and 2.14 Å; H at 1.55 Å; nearest metal Ga at 2.90 Å", "from_the_defect_Å": 1.55, "in_the_perfect_film": "O at 1.92, 1.94, 1.97 and 2.02 Å; nearest metal Zn at 2.82 Å", "moved_from_there_Å": 1.65, "in_the_perfect_film_in_r²SCAN": {"C_Q_MHz": -19.8, "η": 0.71}, "C_Q_MHz": {"r²SCAN": -30.4, "LAK": -30.9, "HSE06": -31.5}, "η": {"r²SCAN": 0.95, "LAK": 0.95, "HSE06": 0.91}}], "other_atoms_within_4_Å": {"columns": "the atom (and its neighbours), its distance from the defect in Å, C_Q in MHz in the perfect film in r²SCAN, the same here in r²SCAN, LAK and HSE06, and η here in r²SCAN", "rows": ["Zn 42 (4 O and 1 H, was 4 O) 2.20 -34.3 -34.6 -34.8 -36.1 0.88", "Zn 44 (4 O, was 5 O) 2.42 16.5 36.0 36.7 36.2 0.30", "O 110 (Ga2Zn, was Ga2Zn2) 2.52 3.17 5.49 5.30 5.59 0.55", "O 143 (GaZn2) 2.54 3.80 3.32 3.18 3.40 0.66", "O 72 (Ga2Zn2, was Ga2Zn) 2.58 4.77 -4.62 -4.40 -4.81 0.43", "Zn 37 (4 O) 2.78 12.5 -17.0 -17.3 -17.8 0.85", "O 160 (GaZn2) 2.82 5.11 4.69 4.27 4.89 0.42", "O 134 (Ga3Zn, was Ga3) 2.82 5.11 2.99 2.82 3.08 0.87", "Ga 19 (4 O) 2.83 18.0 18.6 18.6 19.4 0.70", "O 80 (GaZn2) 2.87 4.31 -4.46 -4.23 -4.60 0.87", "O 158 (Ga2Zn2) 3.12 3.09 -3.45 -3.36 -3.55 0.88", "O 107 (Ga2Zn2) 3.23 2.75 -2.01 -1.91 -2.07 0.38", "Ga 15 (4 O) 3.29 -18.6 -16.9 -17.0 -17.8 0.45", "O 142 (Ga2Zn, was Ga2Zn2) 3.40 3.64 4.40 4.09 4.59 0.46", "Ga 14 (5 O) 3.49 15.5 14.2 14.2 14.4 0.13", "Ga 1 (4 O) 3.54 19.1 25.4 25.5 26.3 0.46", "O 125 (Ga2Zn) 3.54 3.71 4.14 3.85 4.32 0.59", "Ga 11 (4 O) 3.75 -28.7 -34.9 -35.1 -36.8 0.27", "Ga 13 (5 O, was 4 O) 3.82 -10.2 -14.0 -14.1 -14.6 0.95", "Ga 33 (4 O) 3.84 13.2 -10.5 -10.5 -11.0 0.47", "Ga 8 (4 O) 3.96 14.8 19.3 19.4 20.3 0.96"]}, "run_times": ["r²SCAN ground state, with core levels and field gradients, in VASP, 2 runs (162 to 163 atoms): 352 to 373 s each on 16 vCPUs (AMD EPYC).", "LAK ground state, with core levels and field gradients, in VASP (163 atoms): 564 s on 16 vCPUs (AMD EPYC).", "HSE06 ground state, with core levels and field gradients, in VASP (163 atoms): 2,699 s on 16 vCPUs (AMD EPYC)."]}